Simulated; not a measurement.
{"formula": "Ag3Zn2F8", "space_group": "C2/m", "property": "electric field gradients and quadrupole couplings", "method": {"name": "r²SCAN", "program": "dft", "known_error": "In our tests on 74 crystals, none a known magnet or with a U, 83 quadrupole couplings lay typically 10% from the measured ones, but small ones can be far off, and in four salts with nearly degenerate d orbitals Fe's Mössbauer splittings were mostly 1.6 to 3 times too large."}, "notes": ["The gradients are for atoms at rest. Vzz is the tensor's principal value of largest size. A coupling is the size of eQVzz/h, for the isotope's tabulated quadrupole moment Q (Stone, IAEA, INDC(NDS)-0833, 2021). A site's number counts its element's sites in the structure's order.", "The gradients are those of the magnetic state, whose order, uneven filling of the orbitals or slight distortion can give a site a gradient or an asymmetry that the structure's symmetry forbids. Where it makes a site's atoms differ, the largest is given. An NQR line leaves out the hyperfine field of that order, which would split it.", "The remaining notes are on the crystal's structure and ground state.", "r²SCAN can choose the wrong magnetic order, or give one to a crystal that really has none."], "caution": "Some of these results are doubtful; see the notes after them.", "values": {"sites": {"Ag1": {"Vzz_1e21_V_per_m2": 14.5, "asymmetry": 0.14}, "Ag2": {"Vzz_1e21_V_per_m2": 2.75, "asymmetry": 0.1}, "Zn": {"Vzz_1e21_V_per_m2": 3.72, "asymmetry": 0.0, "Vzz_axis": "at 79° to its shortest bond (to F)", "isotope": "67Zn", "quadrupole_coupling_size_MHz": 11.0, "highest_NQR_line_MHz": 3.29}, "F1": {"Vzz_1e21_V_per_m2": 6.79, "asymmetry": 0.51}, "F2": {"Vzz_1e21_V_per_m2": -8.18, "asymmetry": 0.76}, "F3": {"Vzz_1e21_V_per_m2": 6.63, "asymmetry": 0.97}}}, "structure": {"cell": {"a": 12.191, "b": 6.434, "c": 5.227, "beta": 113.53}, "sites": [["Ag", "2a", 0, 0, 0], ["Ag", "4h", 0, 0.2364, 0.5], ["Zn", "4i", 0.2628, 0, 0.9924], ["F", "4i", 0.1441, 0, 0.5921], ["F", "4i", 0.3774, 0, 0.3963], ["F", "8j", 0.1538, 0.2348, 0.0482]], "relaxed_in": "r²SCAN", "starting_structure": "a calculated one from the Alexandria database"}, "ground_state": {"method": "r²SCAN", "program": "dft", "energy_above_hull_meV_per_atom": 93, "magnetic_order": "ferromagnetic", "kind_of_order_is_decided_in_this_method": false}, "notes_on_the_results": {"notes": ["Where the asymmetry is near 1, Vzz's sign and axis say little.", "The remaining notes are on the crystal's structure and ground state.", "The magnetic order is undecided, since the lowest states are too close to rank with confidence.", "Without a U, the gap in r²SCAN of a compound with moments on an open d shell can be several times too narrow."]}, "run_times": {"this_property": ["r²SCAN single point with electric field gradients (13 atoms, 216 k-points, spin-polarised): 23 s on 16 vCPUs (AMD EPYC)."]}}